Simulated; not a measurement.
{"formula": "C14H13N3O7", "space_group": "P-1", "property": "spin–orbit splittings at the band edges", "method": {"name": "r²SCAN with spin–orbit coupling", "program": "dft", "known_error": "In our tests on 11 semiconductors with no atom heavier than tellurium, r²SCAN's split-off energies were typically 5% under the measured ones (in Carrier and Wei, arXiv:cond-mat/0403409), while its gaps are usually too narrow, and its spin splittings have had only one test against measurement (Sakano et al., arXiv:1205.3005)."}, "notes": ["The bands, and so the gap, were made self-consistent with spin–orbit coupling, with no atom moved.", "The crystal has an inversion, which with time reversal keeps every level twofold, so no band's spins are split.", "Coordinates of k are in the reciprocal axes of the conventional cell.", "The remaining notes are on the crystal's structure and ground state.", "In a crystal of molecules, the gap in r²SCAN+rVV10 was typically 35 to 45% narrower than by G₀W₀ in our tests."], "values": {"r²SCAN_gap_without_the_coupling_eV": 2.24, "r²SCAN_gap_with_the_coupling_eV": 2.24, "valence_top_at": "near k = (0.42, −0.5, 0)", "conduction_bottom_at": "near k = (0.25, 0.08, −0.17)", "valence_spin_splitting_meV": 0, "valence_spin_splitting_coefficient_α_eV_Å": 0, "conduction_spin_splitting_meV": 0, "conduction_spin_splitting_coefficient_α_eV_Å": 0}, "structure": {"cell": {"a": 6.801, "b": 10.567, "c": 11.16, "alpha": 110.12, "beta": 104.66, "gamma": 103.85}, "sites": [["C", "2i", 0.0119, 0.1929, 0.1843], ["C", "2i", 0.0034, 0.5988, 0.3836], ["C", "2i", 0.038, 0.8899, 0.7406], ["C", "2i", 0.0643, 0.648, 0.198], ["C", "2i", 0.0986, 0.8581, 0.9552], ["C", "2i", 0.1447, 0.4477, 0.8898], ["C", "2i", 0.1395, 0.6722, 0.3354], ["C", "2i", 0.2057, 0.4975, 0.7044], ["C", "2i", 0.2112, 0.0304, 0.8223], ["C", "2i", 0.2593, 0.9939, 0.0268], ["C", "2i", 0.28, 0.52, 0.8409], ["C", "2i", 0.2841, 0.1232, 0.7556], ["C", "2i", 0.3153, 0.0803, 0.9609], ["C", "2i", 0.3687, 0.7699, 0.4289], ["H", "2i", 0.0662, 0.9712, 0.5922], ["H", "2i", 0.0558, 0.7927, 0.0074], ["H", "2i", 0.0609, 0.6179, 0.4905], ["H", "2i", 0.1726, 0.7037, 0.1608], ["H", "2i", 0.203, 0.4658, 0.9962], ["H", "2i", 0.3108, 0.5546, 0.6664], ["H", "2i", 0.3252, 0.2542, 0.5186], ["H", "2i", 0.3887, 0.8031, 0.5364], ["H", "2i", 0.4444, 0.5916, 0.9095], ["H", "2i", 0.4206, 0.8654, 0.4109], ["H", "2i", 0.4426, 0.1858, 0.0188], ["H", "2i", 0.4585, 0.314, 0.6874], ["H", "2i", 0.4626, 0.59, 0.3958], ["O", "2i", 0.059, 0.1512, 0.3861], ["O", "2i", 0.1837, 0.0688, 0.6213], ["O", "2i", 0.242, 0.3855, 0.1767], ["O", "2i", 0.2796, 0.3897, 0.3761], ["O", "2i", 0.3198, 0.9728, 0.2301], ["O", "2i", 0.4305, 0.2415, 0.8193], ["O", "2i", 0.4943, 0.8269, 0.7661], ["N", "2i", 0.1874, 0.3308, 0.2499], ["N", "2i", 0.368, 0.0495, 0.1726], ["N", "2i", 0.477, 0.3077, 0.5966]], "relaxed_in": "r²SCAN+rVV10", "starting_structure": "a measured one from the Crystallography Open Database"}, "ground_state": {"method": "r²SCAN+rVV10", "program": "dft", "energy_above_hull_meV_per_atom": 366, "magnetic_order": "none"}, "notes_on_the_results": {"notes": ["Without the coupling, neither edge is a threefold level that lies clear of the other bands, so no split-off energy is given.", "The remaining notes are on the crystal's structure and ground state.", "Its volume ends 8% smaller than in the measured structure from which it began. The calculation leaves out thermal and zero-point expansion."]}, "run_times": {"this_property": ["r²SCAN single point, 2 runs (74 atoms): 6 s (12 k-points) and 50 s (72 k-points) on 16 vCPUs.", "r²SCAN single point with band energies, 3 runs (74 atoms, 12 k-points): from 10 s (bands at 15 k-points) to 36 s (bands at 78 k-points) on 16 vCPUs, summing to 67 s.", "r²SCAN+SOC single point with band energies (74 atoms, 12 k-points, with a search for the band edges over many further k-points): 55 s on 16 vCPUs (Intel Xeon).", "Together these used 47 vCPU-minutes."]}}